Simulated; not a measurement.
{"reaction": "[ZnCl(NH2)]2 → 2 ZnCl(NH2)", "what": "Splitting the dimer of amidochlorozinc, in the gas", "ligands": {"NH2": "amido"}, "about": "Each species is calculated as one uncharged molecule in vacuum, in its lowest form found, whatever its form in a real solid, liquid or vapour. Molecules are chosen to fill series, and some have never been made.", "series": ["Splitting the dimer of Zn(NH2)Z, in the gas", "Splitting the dimer of ZnClZ, in the gas"], "method": {"program": "The DFT code, in Gaussian basis sets, with all electrons and scalar relativity (X2C).", "structures": "Shapes, conformers and spins were searched with the learned potential OrbMol-v2. The lowest few of each spin were then relaxed in PBE0-D3(BJ), which also gave the harmonic vibrations. That used x2c-TZVPPall on C and H, and the energies' basis on other atoms.", "energies": "Single points on those structures, each with a search for lower electronic states, in x2c-TZVPPall (quadruple zeta from K on) with added diffuse functions, and with no counterpoise correction. Open shells are unrestricted, and so is a singlet where that lowers it. Each species has the spin that is lowest in ωB97M-V, which is the main method. ωB97M(2) is a double hybrid.", "CCSD(T)": "On restricted Hartree–Fock orbitals, in x2c-TZVPPall, plus MP2's change on going to x2c-QZVPPall with added diffuse functions. Hf to Hg instead have cc-pwCVTZ-PP and cc-pwCVQZ-PP, with core potentials. The valence is correlated, with any shells just under it, and the rest is frozen. It isn't extrapolated to a complete basis.", "thermal_terms": "An ideal gas at 1 bar, of rigid rotors with PBE0-D3(BJ)'s unscaled harmonic vibrations. The entropy of modes under about 100 cm⁻¹ is damped by Grimme's formula. Only one conformer counts, so entropies and free energies of floppy molecules are rough. All the methods share these terms, and the spin–orbit shift.", "charges_and_bond_orders": "Intrinsic charges and spin populations come from the DFT code's own form of intrinsic atomic orbitals, and bond orders are Wiberg–Mayer indices in similar orbitals.", "spin_orbit_coupling": "Only degenerate radicals' first-order lowering is counted, from their PBE0 orbitals, or for a free atom from the DFT code's built-in PBE atom."}, "check_against_measurements": "This reaction counts as unchecked, as the check had too few cases like it. On 20 measured enthalpies of splitting dimers (halides of Li, Na, K, Al, Ga, In, Sn and Fe, and Al2Me6), ωB97M-V is off by a mean of 5 kJ/mol (3.1%), and passes the marks that were set beforehand.", "check_of_the_search": "Of 139 random reactions that were searched again, with 2.5 times the effort and other random starts, 0 of 263 species and 2 of 32 saddles came out over 4 kJ/mol lower. The largest fall in a barrier was 41 kJ/mol (13%). The reaction enthalpies moved by a mean of 0.1 kJ/mol (0.04%). That leaves out 1 whose repeat hadn't ended.", "products_less_reactants": {"enthalpy_at_298_K_kJ_per_mol": {"ωB97M-V": 162.1, "PBE0-D3(BJ)": 164.2, "r²SCAN-D4": 163.4, "ωB97M(2)": 166.3, "CCSD(T)": 175.7}, "agreement": "The 5 values agree on its sign. They span 14 kJ/mol, or 8% of ωB97M-V's.", "its_parts_kJ_per_mol": {"ωB97M-V electronic energy": 170.4, "spin–orbit shift": 0.0, "PBE0-D3(BJ) zero-point energy": -10.6, "heating to 298 K": 2.3}, "PBE0-D3(BJ)_entropy_at_298_K_J_per_mol_K": 185, "ωB97M-V_Gibbs_energy_at_1_bar_kJ_per_mol": {"298 K": 107, "500 K": 67, "700 K": 28}, "D3(BJ)_dispersion's_part_of_PBE0's_value_kJ_per_mol": 12.3}, "ceilings_on_the_rate": {"method": "A rough ceiling, as no path was searched: the equilibrium constant, times the rate at which the two products would rejoin if every collision of hard spheres 5 Å across did so, and at most kT/h. A barrier to rejoining, a change of spin or the need to line up makes the real rate lower, perhaps by powers of ten. It's the forward rate alone, in the high-pressure limit, so a small molecule at a reactor's pressure can be far slower, and a surface far faster. The rates aren't checked against measurements, and an error of 10 kJ/mol changes one 8-fold at 300 °C. The methods share their entropies, whose error can be tenfold too, and isn't in the spread.", "200 °C": {"log10_of_the_rate_per_s": {"ωB97M-V": 1.4, "PBE0-D3(BJ)": 1.2, "r²SCAN-D4": 1.3, "ωB97M(2)": 0.9, "CCSD(T)": -0.1}, "spread_across_methods_in_powers_of_ten": 1.5, "in_ωB97M-V": {"set_by": "the products' parting", "ΔH_kJ_per_mol": 161, "log10_of_the_prefactor_of_exp(−ΔH/RT)_per_s": 19.1}}, "300 °C": {"log10_of_the_rate_per_s": {"ωB97M-V": 4.6, "PBE0-D3(BJ)": 4.4, "r²SCAN-D4": 4.4, "ωB97M(2)": 4.2, "CCSD(T)": 3.3}, "spread_across_methods_in_powers_of_ten": 1.2, "in_ωB97M-V": {"set_by": "the products' parting", "ΔH_kJ_per_mol": 159, "log10_of_the_prefactor_of_exp(−ΔH/RT)_per_s": 19.1}}, "400 °C": {"log10_of_the_rate_per_s": {"ωB97M-V": 6.8, "PBE0-D3(BJ)": 6.6, "r²SCAN-D4": 6.7, "ωB97M(2)": 6.4, "CCSD(T)": 5.7}, "spread_across_methods_in_powers_of_ten": 1.1, "in_ωB97M-V": {"set_by": "the products' parting", "ΔH_kJ_per_mol": 158, "log10_of_the_prefactor_of_exp(−ΔH/RT)_per_s": 19.0}}}, "species": [{"species": "[ZnCl(NH2)]2", "name": "amidochlorozinc dimer", "formula": "H4Cl2N2Zn2", "spin": "singlet", "starts_relaxed": {"by the learned potential": 64, "by DFT, until clearly higher": 2}, "in_PBE0-D3(BJ)": {"bonds_to_the_centre": [{"ligand": "Cl", "count": 2, "distances_Å": {"Zn–Cl": 2.117}, "bond_order": 0.45, "relaxed_force_constant_N_per_m": 223, "ligand's_intrinsic_charge_e": -0.72}, {"ligand": "NH2", "count": 2, "binds": "bridging", "distances_Å": {"Zn–N": [1.998, 1.999]}, "sum_of_those_bonds'_orders": 0.61, "ligand's_intrinsic_charge_e": -0.65}], "angles_degrees": {"Cl–Zn–N": [135], "N–Zn–N": [90]}, "distance_between_the_centres_Å": 2.834, "bond_order_between_the_centres": 0.0, "centre's_charge_e": {"intrinsic": 1.38, "Bader": 1.14}, "dipole_moment_D": 0.06, "highest_filled_level_eV": -7.93, "orbital_gap_eV": 6.48, "zero_point_energy_kJ_per_mol": 147.3, "entropy_at_298_K_J_per_mol_K": 405, "strongest_harmonic_infrared_bands_[cm⁻¹,km/mol]": [[448, 76], [458, 145], [566, 53], [802, 238], [1570, 54]], "atoms_Å": "Zn 0.000 0.000 0.000; Cl 0.229 -1.617 1.348; N 1.165 0.888 -1.359; H 2.019 1.301 -1.000; H 1.468 0.300 -2.127; Zn -0.300 2.177 -1.789; Cl -0.520 3.811 -3.117; N -1.471 1.278 -0.442; H -2.318 0.859 -0.810; H -1.786 1.863 0.323"}}, {"species": "ZnCl(NH2)", "name": "amidochlorozinc", "formula": "H2ClNZn", "spin": "singlet", "starts_relaxed": {"by the learned potential": 24, "by DFT, until clearly higher": 3}, "in_PBE0-D3(BJ)": {"bonds_to_the_centre": [{"ligand": "Cl", "count": 1, "distances_Å": {"Zn–Cl": 2.074}, "bond_order": 0.48, "relaxed_force_constant_N_per_m": 261, "ligand's_intrinsic_charge_e": -0.69}, {"ligand": "NH2", "count": 1, "distances_Å": {"Zn–N": 1.801}, "bond_order": 0.59, "relaxed_force_constant_N_per_m": 307, "ligand's_intrinsic_charge_e": -0.64}], "angles_degrees": {"Cl–Zn–N": [176]}, "centre's_charge_e": {"intrinsic": 1.33, "Bader": 1.08}, "dipole_moment_D": 2.26, "highest_filled_level_eV": -7.48, "orbital_gap_eV": 6.38, "zero_point_energy_kJ_per_mol": 68.4, "entropy_at_298_K_J_per_mol_K": 295, "strongest_harmonic_infrared_bands_[cm⁻¹,km/mol]": [[412, 12], [476, 132], [701, 53], [788, 19], [3654, 18]], "atoms_Å": "Zn 0.000 0.000 0.000; Cl -1.628 1.270 -0.195; N 1.467 -1.044 0.054; H 1.306 -2.033 -0.071; H 2.058 -0.929 0.866"}}], "notes_on_the_results": {"remarks": ["The dimer is bridged by 2 NH2."]}, "run_times": ["search over shapes, conformers and spins, with the learned potential OrbMol-v2, 2 runs (5 to 10 atoms): 16 to 81 s each on 4 vCPUs (AMD EPYC, Intel Xeon).", "PBE0-D3(BJ) relaxations and vibrations, in the DFT code, 2 runs (5 to 10 atoms): 71 to 492 s each on 4 vCPUs (AMD EPYC).", "single points in four functionals, with PBE0's charges and bond orders, in the DFT code, 2 runs (5 to 10 atoms): 36 to 142 s each on 4 vCPUs (AMD EPYC).", "CCSD(T) in a triple-zeta basis, and MP2 in a quadruple-zeta one, in the DFT code (10 atoms): 248 s on 16 vCPUs (AMD EPYC).", "CCSD(T) in a triple-zeta basis, and MP2 in a quadruple-zeta one, in the DFT code (5 atoms): 13 s on 8 vCPUs (AMD EPYC)."]}